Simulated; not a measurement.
{"formula": "Mg6CuSi", "space_group": "Amm2", "property": "plasma frequency and Fermi velocity", "method": {"name": "r²SCAN", "program": "The DFT code and BoltzTraP2 26.3.1", "known_error": "In our tests on 28 metals, its plasma frequencies missed the measured ones by 13% in the median and were mostly too high, most of all in the magnets Fe and FeSn, at 1.7 and 2.6 times the measured."}, "notes": ["BoltzTraP2 interpolated the bands from 1539 irreducible k-points. The sums over the Fermi surface are at 300 K, without spin–orbit coupling. The plasma frequency is Drude's, unscreened. All electrons are taken to have one mean free path λ, which isn't calculated. Correlations that make electrons heavier are left out."], "values": {"plasma_frequency_eV": 5.44, "rms_fermi_velocity_1e5_m_per_s": 7.94, "resistivity_times_mean_free_path_1e-16_ohm_m2": 13.9, "lowest_plasma_frequency_eV": 5.21, "highest_plasma_frequency_eV": 5.86, "resistivity_times_mean_free_path_along_best_axis_1e-16_ohm_m2": 12.9, "resistivity_times_mean_free_path_along_worst_axis_1e-16_ohm_m2": 14.8}, "structure": {"cell": {"a": 4.234, "b": 7.757, "c": 9.508}, "sites": [["Mg", "2a", 0, 0, 0], ["Mg", "2b", 0.5, 0, 0.2271], ["Mg", "4d", 0, 0.2081, 0.7303], ["Mg", "4e", 0.5, 0.1999, 0.4927], ["Cu", "2a", 0, 0, 0.4096], ["Si", "2b", 0.5, 0, 0.8036]], "relaxed_in": "r²SCAN", "starting_structure": "a calculated one from the Alexandria database"}, "ground_state": {"method": "r²SCAN", "program": "dft", "energy_above_hull_meV_per_atom": 124, "magnetic_order": "none"}, "notes_on_the_results": {"notes": ["The plasma frequency is 5.86 eV along c, 5.24 along a and 5.21 along b, with a root mean square of 5.44. On their own k-mesh, these sums have 0.35 states per eV and atom at the Fermi level.", "The resistivity times λ is 12.9 × 10⁻¹⁶ Ω m² along c, 14.3 along a and 14.8 along b, with a harmonic mean of 13.9."]}, "run_times": {"this_property": ["r²SCAN single point with band energies (8 atoms, 288 k-points, bands at 97 k-points): 37 s on 4 vCPUs (Intel Xeon).", "r²SCAN single point with band energies, 6 runs (8 atoms, 288 k-points): from 11 s (bands at 558 k-points) to 69 s (bands at 1,539 k-points) on 16 vCPUs, summing to 2.7 min.", "BoltzTraP2, band interpolation and Boltzmann transport, 4 runs (8 atoms, 7 bands): from 11 s (97 irreducible k-points) to 21 s (1,539 irreducible k-points) on 4 vCPUs (AMD EPYC), summing to 60 s.", "Together these used 50 vCPU-minutes."]}}